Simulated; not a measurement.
{"formula": "BaLaAuS3", "space_group": "Cmcm", "property": "infrared spectrum", "method": {"name": "r²SCAN+rVV10, from the harmonic vibrations at Γ and the Born charges, with the response to a field in r²SCAN", "program": "dft", "known_error": "In our tests of r²SCAN on 200 measured infrared and Raman lines of 41 crystals, half of the frequencies were within 1.6% and nine in ten within 7%, soft ones worst, but no intensity was compared with a measurement."}, "notes": ["By symmetry, the optical modes are 5Ag + 4B1g + B2g + 5B3g, seen in Raman spectra alone; 6B1u + 6B2u + 4B3u, seen in infrared spectra alone; and 2Au, seen in neither.", "Only a few kinds of bond are examined in naming a mode's motion, so it may also stretch others.", "The lines are at their harmonic, transverse frequencies. Stability away from Γ wasn't calculated. Intensities are areas, averaged over directions and for a mole of the formula as it's written. A relative one has the largest as 100, and is null where symmetry forbids the line. Brackets give the direction of the field that is absorbed. Only the main shares of the kinetic energy are given.", "The values leave out spin–orbit coupling.", "The remaining notes are on the crystal's structure and ground state.", "The gap in r²SCAN+rVV10 is typically 20 to 30% too narrow, by our tests."], "caution": "Some of these results are doubtful; see the notes after them.", "values": {"infrared_active_lines": 16, "strongest_line_cm-1": 167, "its_intensity_km_per_mol": 785, "total_intensity_km_per_mol": 2208, "highest_polar_longitudinal_frequency_cm-1": 280, "lines": [{"frequency_cm-1": 19, "symmetry": "B3u (∥ a)", "relative_intensity": 1, "raman_active": false, "kinetic_energy": "Au 64%"}, {"frequency_cm-1": 22, "symmetry": "B1g", "relative_intensity": null, "raman_active": true, "kinetic_energy": "Au 99%"}, {"frequency_cm-1": 40, "symmetry": "Ag", "relative_intensity": null, "raman_active": true, "kinetic_energy": "Au 87%"}, {"frequency_cm-1": 51, "symmetry": "B1u (∥ c)", "relative_intensity": 3, "raman_active": false, "kinetic_energy": "Ba 53%, La 19%, Au 18%"}, {"frequency_cm-1": 57, "symmetry": "B2u (∥ b)", "relative_intensity": 0, "raman_active": false, "kinetic_energy": "Au 60%, La 24%"}, {"frequency_cm-1": 59, "symmetry": "B3g", "relative_intensity": null, "raman_active": true, "kinetic_energy": "Au 75%, Ba 18%"}, {"frequency_cm-1": 63, "symmetry": "B3g", "relative_intensity": null, "raman_active": true, "kinetic_energy": "Ba 78%, Au 20%"}, {"frequency_cm-1": 66, "symmetry": "Au", "relative_intensity": null, "raman_active": false, "kinetic_energy": "La 78%, S 22%"}, {"frequency_cm-1": 68, "symmetry": "B1g", "relative_intensity": null, "raman_active": true, "kinetic_energy": "Ba 93%"}, {"frequency_cm-1": 74, "symmetry": "B1u (∥ c)", "relative_intensity": 0, "raman_active": false, "kinetic_energy": "La 50%, Au 38%"}, {"frequency_cm-1": 84, "symmetry": "B3u (∥ a)", "relative_intensity": 0, "raman_active": false, "kinetic_energy": "Ba 59%, La 37%"}, {"frequency_cm-1": 91, "symmetry": "Ag", "relative_intensity": null, "raman_active": true, "kinetic_energy": "Ba 88%"}, {"frequency_cm-1": 95, "symmetry": "B1u (∥ c)", "relative_intensity": 1, "raman_active": false, "kinetic_energy": "La 56%, Ba 21%, S 21%"}, {"frequency_cm-1": 113, "symmetry": "B2u (∥ b)", "relative_intensity": 15, "raman_active": false, "kinetic_energy": "Ba 67%, La 22%"}, {"frequency_cm-1": 137, "symmetry": "B2u (∥ b)", "relative_intensity": 0, "raman_active": false, "kinetic_energy": "La 86%"}, {"frequency_cm-1": 165, "symmetry": "Au", "relative_intensity": null, "raman_active": false, "kinetic_energy": "S 78%, La 22%"}, {"frequency_cm-1": 167, "symmetry": "B3u (∥ a)", "relative_intensity": 100, "raman_active": false, "kinetic_energy": "S 69%, La 24%"}, {"frequency_cm-1": 174, "symmetry": "B1u (∥ c)", "relative_intensity": 67, "raman_active": false, "kinetic_energy": "S 72%, La 27%"}, {"frequency_cm-1": 179, "symmetry": "B1g", "relative_intensity": null, "raman_active": true, "kinetic_energy": "S 94%"}, {"frequency_cm-1": 184, "symmetry": "B2g", "relative_intensity": null, "raman_active": true, "kinetic_energy": "S 100%"}, {"frequency_cm-1": 198, "symmetry": "B3g", "relative_intensity": null, "raman_active": true, "kinetic_energy": "S 97%"}, {"frequency_cm-1": 206, "symmetry": "B1g", "relative_intensity": null, "raman_active": true, "kinetic_energy": "S 99%", "motion": "stretches Au–S"}, {"frequency_cm-1": 206, "symmetry": "B2u (∥ b)", "relative_intensity": 58, "raman_active": false, "kinetic_energy": "S 70%, La 28%"}, {"frequency_cm-1": 206, "symmetry": "Ag", "relative_intensity": null, "raman_active": true, "kinetic_energy": "S 96%", "motion": "stretches Au–S"}, {"frequency_cm-1": 206, "symmetry": "B3u (∥ a)", "relative_intensity": 4, "raman_active": false, "kinetic_energy": "S 98%", "motion": "stretches Au–S"}, {"frequency_cm-1": 220, "symmetry": "B1u (∥ c)", "relative_intensity": 28, "raman_active": false, "kinetic_energy": "S 79%, La 20%"}, {"frequency_cm-1": 227, "symmetry": "Ag", "relative_intensity": null, "raman_active": true, "kinetic_energy": "S 98%"}, {"frequency_cm-1": 241, "symmetry": "B2u (∥ b)", "relative_intensity": 0, "raman_active": false, "kinetic_energy": "S 87%"}, {"frequency_cm-1": 250, "symmetry": "B1u (∥ c)", "relative_intensity": 2, "raman_active": false, "kinetic_energy": "S 92%", "motion": "stretches Au–S"}, {"frequency_cm-1": 253, "symmetry": "B3g", "relative_intensity": null, "raman_active": true, "kinetic_energy": "S 95%", "motion": "stretches Au–S"}, {"frequency_cm-1": 265, "symmetry": "B2u (∥ b)", "relative_intensity": 0, "raman_active": false, "kinetic_energy": "S 95%", "motion": "stretches Au–S"}, {"frequency_cm-1": 276, "symmetry": "B3g", "relative_intensity": null, "raman_active": true, "kinetic_energy": "S 99%"}, {"frequency_cm-1": 279, "symmetry": "Ag", "relative_intensity": null, "raman_active": true, "kinetic_energy": "S 99%", "motion": "stretches Au–S"}]}, "structure": {"cell": {"a": 4.206, "b": 13.653, "c": 10.687}, "sites": [["Ba", "4c", 0, 0.2531, 0.25], ["La", "4a", 0, 0, 0], ["Au", "4c", 0, 0.5342, 0.25], ["S", "4c", 0, 0.9215, 0.25], ["S", "8f", 0, 0.3591, 0.5608]], "relaxed_in": "r²SCAN+rVV10", "starting_structure": "a calculated one, made by putting other elements into a structure from the Materials Project or the Crystallography Open Database and relaxing it with the learned potential PET-OMat"}, "ground_state": {"method": "r²SCAN+rVV10", "program": "dft", "energy_above_hull_meV_per_atom": 27, "magnetic_order": "none"}, "notes_on_the_results": {"notes": ["The Born charges, as means over directions and each element's atoms, are 2.96 for Ba, 3.83 for La, 0.56 for Au and −2.45 for S. A line's dipole needn't follow from the mean Born charges, since their principal values run from 2.29 to 4.81 for La and from −2.95 to −1.98 for S.", "The lowest vibration at Γ, at 19 cm⁻¹, is too near zero to tell whether the crystal would distort."]}, "run_times": {"this_property": ["r²SCAN+rVV10 finite-difference Γ-point phonons with their ground state (12 atoms, 81 k-points): 60 s on 16 vCPUs (AMD EPYC).", "r²SCAN DFPT permittivity and Born charges with their ground state (12 atoms, 81 k-points, further k-points of its own for the field's response): 73 s on 4 vCPUs (Intel Xeon 6975P-C).", "Together these used 21 vCPU-minutes."]}}